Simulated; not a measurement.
{"formula": "LaMgRuIn3", "space_group": "Pmma", "property": "electric field gradients and quadrupole couplings", "method": {"name": "r²SCAN", "program": "dft", "known_error": "In our tests on 74 crystals, 83 quadrupole couplings of various elements lay typically 10% from the measured ones, and within 25% four times in five, though small ones can be far off."}, "notes": ["The gradients are for atoms at rest. Vzz is the tensor's principal value of largest size. A coupling is the size of eQVzz/h, for the isotope's tabulated quadrupole moment Q (Stone, IAEA, INDC(NDS)-0833, 2021). A site's number counts its element's sites in the structure's order.", "Spin–orbit coupling is left out, which can move the gradients at and beside In. In our tests it moved some heavy elements' by next to nothing, and Bi's in Bi₂Se₃ by over half."], "caution": "Some of these results are doubtful; see the notes after them.", "structure": {"cell": {"a": 8.561, "b": 4.449, "c": 7.208}, "sites": [["La", "2e", 0.25, 0, 0.4138], ["Mg", "2a", 0, 0, 0], ["Ru", "2e", 0.25, 0, 0.775], ["In", "2f", 0.25, 0.5, 0.0474], ["In", "4j", 0.0516, 0.5, 0.7022]], "relaxed_in": "r²SCAN", "starting_structure": "a guess, made by putting other elements into another crystal's structure, and relaxing or resizing it with learned potentials"}, "values": {"sites": {"La": {"Vzz_1e21_V_per_m2": 7.46, "asymmetry": 0.63, "isotope": "139La", "quadrupole_coupling_size_MHz": 37.1, "highest_NQR_line_MHz": 7.62}, "Mg": {"Vzz_1e21_V_per_m2": -2.82, "asymmetry": 0.21, "isotope": "25Mg", "quadrupole_coupling_size_MHz": 13.6, "highest_NQR_line_MHz": 4.03}, "Ru": {"Vzz_1e21_V_per_m2": 11.5, "asymmetry": 0.12, "isotope": "101Ru", "quadrupole_coupling_size_MHz": 128, "highest_NQR_line_MHz": 38.2}, "In1": {"Vzz_1e21_V_per_m2": -5.2, "asymmetry": 0.45, "Vzz_axis": "along b", "isotope": "115In", "quadrupole_coupling_size_MHz": 97.0, "highest_NQR_line_MHz": 15.9}, "In2": {"Vzz_1e21_V_per_m2": -9.29, "asymmetry": 0.7, "Vzz_axis": "along b", "isotope": "115In", "quadrupole_coupling_size_MHz": 173, "highest_NQR_line_MHz": 27.7}}}, "ground_state": {"method": "r²SCAN", "program": "dft", "energy_above_hull_meV_per_atom": 0, "magnetic_order": "none"}, "notes_on_the_results": {"notes": ["By Löwdin's projections, In1's p orbital along the axis of Vzz holds 0.91 electrons, and the two across it 0.75 each on average; In2's p orbital along the axis of Vzz holds 0.88 electrons, and the two across it 0.72 each on average. These counts move charge from anions to cations, so they compare only between sites with like neighbours, and to about 0.03 electron. In our tests an imbalance of under 0.2 electron followed the gradient poorly.", "At La, Mg and Ru, a coarser mesh of k-points may change the gradient by up to a quarter, or by 0.04 × 10²¹ V/m² where it is small."]}, "run_times": {"this_property": ["r²SCAN single point with electric field gradients, 2 runs (12 atoms): 13 s (320 k-points) and 20 s (720 k-points) on 16 vCPUs (AMD EPYC).", "r²SCAN single point (12 atoms, 320 k-points): 16 s on 16 vCPUs (AMD EPYC).", "Together these used 13 vCPU-minutes."]}}